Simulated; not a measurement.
{"formula": "W2B3", "space_group": "Imm2", "property": "electric field gradients and quadrupole couplings", "method": {"name": "r²SCAN", "program": "dft", "known_error": "In our tests on 74 crystals, 83 quadrupole couplings of various elements lay typically 10% from the measured ones, and within 25% four times in five, though small ones can be far off."}, "notes": ["The gradients are for atoms at rest. Vzz is the tensor's principal value of largest size. A coupling is the size of eQVzz/h, for the isotope's tabulated quadrupole moment Q (Stone, IAEA, INDC(NDS)-0833, 2021). A site's number counts its element's sites in the structure's order.", "Spin–orbit coupling is left out, which can move the gradients at and beside W. In our tests it moved some heavy elements' by next to nothing, and Bi's in Bi₂Se₃ by over half.", "We haven't compared a gradient at W1 and W2 with measurement, so the known error doesn't cover it."], "caution": "Some of these results are doubtful; see the notes after them.", "values": {"sites": {"W1": {"Vzz_1e21_V_per_m2": 7.83, "asymmetry": 0.21}, "W2": {"Vzz_1e21_V_per_m2": -10.2, "asymmetry": 0.86}, "B1": {"Vzz_1e21_V_per_m2": -0.11, "asymmetry": 0.17, "Vzz_axis": "along b", "isotope": "11B", "quadrupole_coupling_size_MHz": 0.108, "highest_NQR_line_MHz": 0.054}, "B2": {"Vzz_1e21_V_per_m2": 0.33, "asymmetry": 0.16, "Vzz_axis": "along b", "isotope": "11B", "quadrupole_coupling_size_MHz": 0.32, "highest_NQR_line_MHz": 0.161}, "B3": {"Vzz_1e21_V_per_m2": 0.22, "asymmetry": 0.68, "Vzz_axis": "along c", "isotope": "11B", "quadrupole_coupling_size_MHz": 0.22, "highest_NQR_line_MHz": 0.118}}}, "structure": {"cell": {"a": 3.034, "b": 3.081, "c": 10.373}, "sites": [["W", "2a", 0, 0, 0], ["W", "2b", 0, 0.5, 0.2444], ["B", "2a", 0, 0, 0.4128], ["B", "2a", 0, 0, 0.5838], ["B", "2b", 0, 0.5, 0.8215]], "relaxed_in": "r²SCAN", "starting_structure": "a calculated one from the Alexandria database"}, "ground_state": {"method": "r²SCAN", "program": "dft", "energy_above_hull_meV_per_atom": 73, "magnetic_order": "none"}, "notes_on_the_results": {"notes": ["By Löwdin's projections, B1's p orbital along the axis of Vzz holds 0.92 electrons, and the two across it 0.85 each on average; B2's p orbital along the axis of Vzz holds 0.86 electrons, and the two across it 0.90 each on average; B3's p orbital along the axis of Vzz holds 0.86 electrons, and the two across it 0.89 each on average. These counts move charge from anions to cations, so they compare only between sites with like neighbours, and to about 0.03 electron. In our tests an imbalance of under 0.2 electron followed the gradient poorly.", "At W1 and W2, a coarser mesh of k-points may change the gradient by up to a quarter, or by 0.04 × 10²¹ V/m² where it is small.", "Where the asymmetry is near 1, Vzz's sign and axis say little."]}, "run_times": {"this_property": ["r²SCAN single point with electric field gradients (5 atoms, 8,192 k-points): 16 s on 16 vCPUs (AMD EPYC).", "r²SCAN single point with electric field gradients (5 atoms, 3,969 k-points): 26 s on 4 vCPUs (AMD EPYC).", "r²SCAN single point (5 atoms, 1,944 k-points): 16 s on 4 vCPUs (AMD EPYC).", "Together these used 7.1 vCPU-minutes."]}}